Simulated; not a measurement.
{"material": "amorphous Ta₅₁Al₂₆Ge₂₃ oxide", "nominal_atomic_percent": {"Al": 8.32, "Ge": 7.36, "O": 68.0, "Ta": 16.32}, "how_its_cells_were_made": "The learned potential PET-MAD-S 1.6 cooled 6 melts of about 100 atoms (starting temperature 4100 to 4300 K) at 91 to 95 K/ps, with its pressure corrected to DFT's, to 45% of their starting temperature, and then to 300 K in a few ps. VASP, in r²SCAN+rVV10 without spin, then relaxed each glass's atoms and volume at 0 K. Springs kept the hot anions from pairing. So fast a quench leaves more disorder than a real glass has, and the composition may really crystallise or unmix.", "cell": "Number 3 of 6. One cell's values scatter about the glass's.", "atoms_in_the_cell": {"Al": 8, "Ge": 8, "O": 68, "Ta": 16}, "structure": {"method": "A learned potential's quench, last relaxed in r²SCAN+rVV10 by our DFT code.", "cubic_cell_side_angstrom": 10.941, "positions_angstrom": {"Al": [[8.57, 2.99, 3.21], [1.74, 0.31, 2.25], [4.17, 1.13, 9.19], [6.34, 6.48, 5.67], [2.27, 3.19, 3.31], [9.64, 1.52, 0.43], [2.85, 3.93, 8.51], [0.97, 7.04, 6.04]], "Ge": [[8.35, 6.46, 0.98], [2.7, 9.86, 7.91], [7.67, 0.68, 9.24], [0.12, 10.07, 5.26], [8.96, 1.08, 6.28], [4.12, 9.35, 2.97], [1.04, 8.26, 2.15], [5.92, 3.09, 8.14]], "O": [[5.86, 3.13, 0.92], [4.02, 2.31, 5.78], [2.46, 3.91, 10.29], [3.83, 5.23, 7.89], [6.89, 7.85, 4.78], [7.79, 5.54, 5.85], [9.62, 4.94, 7.84], [5.35, 9.04, 1.72], [6.03, 0.46, 0.98], [2.32, 2.19, 1.86], [10.03, 0.02, 10.21], [9.0, 1.39, 3.74], [5.82, 7.03, 7.28], [0.62, 10.73, 3.68], [1.6, 4.71, 3.83], [3.27, 6.53, 10.09], [3.15, 8.19, 7.55], [8.72, 0.48, 7.91], [3.91, 1.55, 10.88], [0.54, 4.93, 1.53], [8.2, 1.99, 10.27], [8.41, 7.44, 8.35], [0.89, 7.18, 3.47], [7.8, 8.07, 0.66], [6.28, 3.34, 6.5], [9.47, 9.66, 4.56], [9.43, 6.53, 2.34], [5.13, 5.43, 4.88], [9.08, 2.8, 6.24], [2.39, 10.94, 6.55], [10.67, 0.57, 6.19], [6.09, 1.37, 8.72], [3.02, 5.77, 1.93], [5.09, 9.97, 4.39], [4.14, 10.43, 8.67], [2.51, 6.36, 5.53], [1.01, 8.77, 5.85], [2.27, 1.44, 8.99], [5.54, 7.8, 9.59], [1.31, 9.65, 8.93], [3.88, 3.89, 3.57], [6.69, 4.1, 9.32], [4.22, 2.79, 8.45], [1.62, 0.05, 0.43], [6.76, 9.46, 6.9], [7.51, 0.5, 5.5], [7.22, 10.0, 9.84], [8.71, 3.01, 1.44], [10.66, 9.31, 1.61], [9.75, 4.09, 3.94], [5.42, 1.89, 3.46], [7.04, 5.35, 1.34], [1.4, 7.61, 0.58], [10.19, 8.11, 10.05], [10.65, 5.93, 5.33], [0.04, 2.45, 10.6], [8.81, 5.5, 10.51], [10.75, 1.05, 1.84], [3.66, 0.2, 2.5], [0.56, 5.64, 9.97], [7.6, 9.85, 3.01], [3.97, 7.66, 3.6], [7.12, 3.65, 3.91], [8.55, 0.1, 1.2], [1.77, 3.39, 7.23], [2.33, 9.36, 2.5], [0.4, 6.98, 7.69], [1.63, 2.1, 4.53]], "Ta": [[10.16, 6.45, 9.0], [0.25, 9.62, 10.48], [5.47, 3.36, 4.69], [7.39, 3.84, 0.19], [3.36, 5.92, 3.95], [2.01, 5.71, 0.33], [2.3, 1.9, 6.23], [4.18, 6.95, 8.49], [7.02, 9.72, 1.16], [9.59, 10.8, 2.87], [10.83, 5.49, 3.18], [6.91, 8.44, 8.43], [6.85, 9.7, 4.91], [1.79, 1.98, 10.71], [4.8, 1.59, 1.66], [9.34, 4.66, 6.04]]}}, "density": {"method": "The volume that VASP's r²SCAN+rVV10 gave after the learned potential's quench.", "known_error": "It was 4% from the measured density (root mean square) in 45 oxide glasses and dense films.", "g_per_cm3": 6.06}, "thermal_conductivity": {"method": "Calculated by the harmonic theory of Allen and Feldman, in r²SCAN+rVV10 without spin, by our plane-wave PAW DFT code. That relaxed the cell's atoms again at its volume, to 0.003 eV/Å, and found its force constants by perturbation theory, at 500 eV and Γ. They were interpolated to 4×4×4 wavevectors, with the long-ranged forces of the Born charges. A mode's diffusivity sums its couplings to the others by the heat flux, and we gave that sum's delta function a Gaussian's standard deviation of 1.2 meV, which is four spacings of the lower half of the modes. The modes have Bose–Einstein statistics, and the structure is frozen at every temperature. Anharmonicity, the long free paths of sound waves, any electrons' heat and a film's interfaces are left out.", "known_error": "It usually reads low, and it failed its check on films. For about 55 bulk oxide glasses at room temperature, it gave a median 0.8 of the measured value, and 0.65 to 1.1 for eight in ten. About a quarter of those were measured as diffusivities, which we multiplied by our own heat capacities. For 19 oxide and nitride films the median was 0.8 too, but that range was 0.5 to 1.6, and it predicted the changes between one laboratory's films no better than assuming none. In–Zn and In–Ga–Zn oxides read 0.45 to 0.75, and no oxide of Hf or Zr could be checked. Other temperatures are nearly unchecked, and the cold values can be much lower still, as Si₃N₄'s was at 100 K.", "at_300_k_w_per_m_k": 0.699, "along_x_y_and_z_at_300_k_w_per_m_k": [0.693, 0.729, 0.676], "by_temperature_w_per_m_k": {"100 K": 0.358, "150 K": 0.489, "200 K": 0.581, "250 K": 0.649, "300 K": 0.699, "400 K": 0.767, "500 K": 0.808, "600 K": 0.833}}, "dielectric_response": {"method": "Perturbation theory in r²SCAN+rVV10 by our DFT code, on a shifted 2×2×2 mesh, with the ions' part from the harmonic modes at Γ. One soft mode can dominate that part in a cell.", "known_error": "These weren't themselves checked against measurements. In 356 oxide cells both constants were a median 2% above those of a method in VASP, whose static constant erred by about 25% against measured oxides. That one was 1.6 to 1.8 times too high for five of nine films with much La or Zr, and only 0.4 to 0.6 of the four highest measured constants, those of Nb₂O₅, SrTa₂O₆, LaLuO₃ and a bismuth borate.", "electronic_dielectric_constant": 3.65, "static_dielectric_constant": 13.6, "mean_born_charges_e": {"Al": 3.18, "Ge": 3.79, "O": -2.17, "Ta": 5.73}}, "run_times": ["r²SCAN+rVV10 relaxation, perturbation theory with a field and Allen–Feldman sums in our DFT code (100 atoms): 458 s on 16 vCPUs (AMD EPYC)."]}